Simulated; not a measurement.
{"formula": "Ba2TbWO6", "space_group": "C2/m", "property": "band gap", "method": {"name": "HSE06, without phonons or spin–orbit coupling", "program": "our DFT code", "known_error": "In our one test on a magnet of a 4d or 5d metal HSE06's gap was about 2 eV wider than the measured one, and in 44 magnetic insulators of 3d metals it missed by 0.7 eV on average."}, "notes": ["Whether the gap is direct is judged in the zone of the magnetic cell, which is twice as large as the crystal's primitive cell and folds its bands.", "Real 4f levels can lie within the gap, and absorb light below it.", "Spin–orbit coupling, which is left out, may change this gap.", "An atomic sphere holds only a third to three quarters of a 4d or 5d ion's spin.", "The remaining notes are on the crystal's structure and ground state.", "Tb is calculated as trivalent, with its 4f electrons held in the core, so their moment and levels are left out. Its PAW file is pslibrary's, regenerated with an added f projector that was set by agreement with VASP.", "VASP's runs for spin–orbit coupling didn't start from the ground state's filling of the orbitals, and with a U they may have ended in others.", "The gap in r²SCAN+U may be too narrow, but a U on Mo or W can also open a gap in a crystal that is really a metal.", "The ground state's values with spin–orbit coupling are our DFT code's without it, plus the changes that VASP finds in r²SCAN+U, since our DFT code can't add it with our PAW files that hold 4f electrons in the core.", "The magnetic orders were compared without spin–orbit coupling, which is strong on W, and can change which is lowest.", "r²SCAN+U can choose the wrong magnetic order, or give one to a crystal that really has none.", "A U can give moments to a compound with one d electron that really has none, as it does the metal SrVO₃, and VO₂, whose ions really pair."], "caution": "Some of these results are doubtful; see the notes after them.", "structure": {"cell": {"a": 8.482, "b": 8.533, "c": 5.93, "beta": 135.45}, "sites": [["Ba", "4g", 0, 0.2515, 0], ["Tb", "2c", 0, 0, 0.5], ["W", "2d", 0, 0.5, 0.5], ["O", "4h", 0, 0.2632, 0.5], ["O", "4i", 0.2452, 0, 0.0417], ["O", "4i", 0.289, 0, 0.5513]], "relaxed_in": "r²SCAN+U (U = 3 eV on W)", "starting_structure": "a calculated one from the Materials Project"}, "values": {"band_gap_eV": 0.88, "gap_type": "indirect", "least_direct_gap_eV": 0.95, "band_gap_with_spin_orbit_eV": null, "sizes_of_the_largest_moments_within_atomic_spheres_μB": {"W": 0.4}}, "ground_state": {"method": "r²SCAN+U", "program": "our DFT code", "energy_above_hull_meV_per_atom": 0, "band_gap_eV": 1.03, "band_gap_with_spin_orbit_eV": 0.99, "magnetic_order_without_4f_moments": "antiferromagnetic"}, "notes_on_the_results": {"notes": ["HSE06 can hold up moments and open a false gap in a compound of a 4d or 5d metal that is really a metal, as many ruthenates and molybdates are.", "HSE06 with spin–orbit coupling isn't set up here for magnets. The change that the coupling makes in VASP's r²SCAN+U would leave a gap of 0.84 eV, but what it does to this partly filled shell there needn't hold in HSE06.", "The remaining notes are on the crystal's structure and ground state.", "The lowest calculated mixture of competing phases rests on the fitted energy of W, with which that metal's compounds are usually off by 0.1 eV for each of its atoms, and seldom by over 0.3. Alloys and other metal-rich compounds of W are left out in r²SCAN+U, and one of them might lower the mixture.", "Tb's filled 4f level can really lie above the anions' bands, and narrow the gap greatly. Tb₂O₃'s measured optical gap is 3.8 eV (quoted by Gillen et al., arXiv:1208.0503), while in our test HSE06 gave 5.1 with Tb's 4f shell frozen."]}, "run_times": {"this_property": ["Our DFT code, HSE06 single point with band energies, 2 runs (20 atoms, 24 k-points, bands at 6 k-points, spin-polarised): 15 to 20 min each on 16 vCPUs (Intel Xeon).", "Our DFT code, PBEsol+U single point, 2 runs (20 atoms, 8 k-points, spin-polarised): 21 to 24 s each on 4 vCPUs (Intel Xeon).", "Our DFT code, PBEsol+U search for the lowest filling of the orbitals (20 atoms, 8 k-points, spin-polarised, light settings): 2.5 min on 4 vCPUs (Intel Xeon).", "Together these used 9.6 vCPU-hours."]}}